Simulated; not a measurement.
{"formula": "Al2IrO6", "space_group": "P4_2/mnm", "property": "surface energy and work function", "of": {"face": "(1 0 0)", "termination": "O (out of 3 O), with 2 O (out of 3 O) at 0.46 Å and Al2Ir at 1.33 Å beneath it as cut"}, "method": {"name": "r²SCAN on a slab", "program": "dft", "known_error": "In our r²SCAN tests on four faces of Fe and Ni, work functions were 0.25 to 1.0 eV too low, and Fe's mean surface energy matched measurement; other magnets' are untested."}, "notes": ["Those differ slightly, which adds to the error of any difference between the runs, and can by itself fail a check.", "The slab was started in the crystal's magnetic order, and no other was tried at the face.", "The surface stress is rough: in our test on one face of a metal, it went from 0.8 to 1.9 N/m with the mesh and the thickness.", "The moments are sizes, for each element's outermost atoms, however deep those lie. Each is within a sphere whose radius is about 0.4 of its atom's shortest bond, so a change in that bond at the face changes the value by that alone.", "The cut isn't flat, but goes round some atoms.", "The cut breaks 20.6 Al–O (1.87 to 1.92 Å) bonds per nm², for the two new faces together.", "The slab is bare and stoichiometric. A learned potential (PET-OMat) chose its cut and starting positions, from which r²SCAN relaxed it. A reconstruction may have been missed, and no other thickness was tried.", "The values leave out spin–orbit coupling.", "The remaining notes are on the crystal's structure and ground state.", "Without a U, r²SCAN can turn an insulating oxide or halide with moments into a metal.", "The magnetic orders were compared without spin–orbit coupling, which is strong on Ir, and can change which is lowest.", "r²SCAN can give a metal moments that are too large, or that the real one lacks, and can choose the wrong order."], "structure": {"cell": {"a": 4.398, "c": 8.813}, "sites": [["Al", "4e", 0, 0, 0.332], ["Ir", "2a", 0, 0, 0], ["O", "4f", 0.3031, 0.3031, 0], ["O", "8j", 0.301, 0.301, 0.3299]], "relaxed_in": "r²SCAN", "starting_structure": "a calculated one from the Alexandria database", "slab": {"atoms": 108, "thickness_A": 13.2, "surface_cell": {"a": 8.81, "b": 8.8, "gamma": 90.0}}}, "values": {"surface_energy_J_per_m2": 1.7, "work_function_eV": 6.87, "tensile_surface_stress_averaged_over_directions_N_per_m": -0.3, "outer_atoms_move_out_from_slab_middle_A": {"O": 0.0}, "moment_within_spheres_of_topmost_atoms_μB": {"Ir": 0.0}, "their_moment_within_spheres_in_the_crystal_μB": {"Ir": 0.31}}, "ground_state": {"method": "r²SCAN", "program": "dft", "energy_above_hull_meV_per_atom": 42, "magnetic_order": "antiferromagnetic"}, "notes_on_the_results": {"notes": ["The slab has a gap of 0.19 eV, at whose middle the Fermi level is taken.", "Another cut of this face gives 1.72 J/m²."]}, "run_times": {"this_property": ["The learned potential PET-OMat, first guess at the structure, which DFT may not use (36 atoms): 10 s on 4 vCPUs (Intel Xeon).", "The learned potential PET-OMat, screening and relaxations of candidate slabs, 5 runs: from 11 s (at most 96 atoms) to 15 min (at most 200 atoms, 8 faces) on 16 vCPUs, summing to 21 min.", "r²SCAN relaxation in a fixed cell (72 atoms, 30 k-points, spin-polarised, cell with vacuum, 8 steps): 9 s on one H100 GPU.", "r²SCAN relaxation in a fixed cell, 3 runs (spin-polarised, cell with vacuum): from 94 s (72 atoms, 36 k-points, 5 steps) to 9.5 min (108 atoms, 25 k-points, 8 steps) on 16 vCPUs (AMD EPYC), summing to 15 min.", "r²SCAN single point, 7 runs (spin-polarised): from 40 s (36 atoms, 648 k-points) to 7.9 min (108 atoms, 49 k-points, cell with vacuum) on 16 vCPUs (AMD EPYC), summing to 23 min.", "r²SCAN single point with band energies, 2 runs (bands at 16 k-points, spin-polarised, cell with vacuum): 1.7 min (72 atoms, 81 k-points) and 8.0 min (108 atoms, 49 k-points) on 16 vCPUs (AMD EPYC).", "r²SCAN single point with band energies (108 atoms, 49 k-points, bands at 16 k-points, spin-polarised, cell with vacuum): 90 min on 16 vCPUs (AMD EPYC).", "Together these used 42 vCPU-hours and 9 s of an H100.", "These runs were for 4 cuts of its faces together."]}}